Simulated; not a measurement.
{"formula": "HfP2S6", "space_group": "Fdd2", "property": "electronic permittivity and Born charges", "method": {"name": "HSE06 perturbation theory, with the ions held, on the structure from r²SCAN+rVV10", "program": "dft", "known_error": "In our tests of HSE06 on 19 crystals without moments, the electronic permittivity was typically 2% from the measured one, and at worst 35% too low."}, "notes": ["Those differ slightly, which adds to the error of any difference between the runs, and can by itself fail a check.", "The indices and the reflectance, at normal incidence, hold well below the gap and above the vibrations, and the polarisability is by Clausius and Mossotti's relation. A single permittivity is a mean over directions, and the single index and the reflectance follow from the mean electronic permittivity. The principal indices are listed lowest first, and the birefringence is their spread.", "Tensors have x along a and y in the plane of a and b, and a Born tensor is that of the atom at its site's listed position, with a row for each direction of the field. An element's sites are numbered in the structure's order.", "The structure's stability wasn't tested in HSE06.", "The values leave out spin–orbit coupling.", "The remaining notes are on the crystal's structure and ground state.", "The gap in r²SCAN+rVV10 is typically 20 to 30% too narrow, by our tests."], "caution": "Some of these results are doubtful; see the notes after them.", "values": {"electronic_permittivity": 4.54, "refractive_index": 2.13, "principal_refractive_indices": [1.96, 2.115, 2.306], "birefringence": 0.346, "reflectance_below_the_gap": 0.131, "electronic_polarisability_Å3_per_formula_unit": 30.4, "electronic_permittivity_tensor": [[3.84, 0, 0], [0, 4.47, 0], [0, 0, 5.32]], "born_charges_e": [{"site": "Hf", "mean": 4.24, "tensor": [[3.09, -1.19, 0], [-0.86, 4.18, 0], [0, 0, 5.43]]}, {"site": "P", "mean": 2.1, "tensor": [[1.15, 0.47, 0.84], [0.28, 2.0, 1.11], [-0.59, 1.1, 3.15]]}, {"site": "S1", "mean": -1.32, "tensor": [[-0.83, 0.45, -0.71], [0.42, -1.72, 0.53], [-0.58, 0.55, -1.43]]}, {"site": "S2", "mean": -1.35, "tensor": [[-0.89, -0.48, -0.63], [-0.34, -1.7, -0.74], [-0.43, -0.77, -1.44]]}, {"site": "S3", "mean": -1.55, "tensor": [[-0.98, 0.16, 0.31], [0.29, -0.67, -0.37], [0.36, -0.45, -3.0]]}]}, "structure": {"cell": {"a": 7.678, "b": 11.352, "c": 21.563}, "sites": [["Hf", "8a", 0, 0, 0], ["P", "16b", 0.1121, 0.0615, 0.1615], ["S", "16b", 0.0137, 0.2226, 0.9858], ["S", "16b", 0.0091, 0.2254, 0.1694], ["S", "16b", 0.012, 0.2726, 0.331]], "relaxed_in": "r²SCAN+rVV10", "starting_structure": "a calculated one from the Materials Project"}, "ground_state": {"method": "r²SCAN+rVV10", "program": "dft", "energy_above_hull_meV_per_atom": 0, "magnetic_order": "none"}, "notes_on_the_results": {"notes": ["The field's k-mesh was a little too coarse. So HSE06's response is corrected by two thirds of the change that r²SCAN shows from that mesh to a converged one, since HSE06's electronic permittivity changed by about that share in our tests. Uncorrected, the mean electronic permittivity is 4.50."]}, "run_times": {"this_property": ["HSE06 single point (18 atoms, 15 k-points): 30 s on 16 vCPUs (AMD EPYC).", "HSE06 DFPT permittivity and Born charges with their ground state (18 atoms, 15 k-points): 16 min on 32 vCPUs (AMD EPYC).", "r²SCAN DFPT permittivity and Born charges with their ground state (18 atoms, 15 k-points): 77 s on 16 vCPUs (AMD EPYC).", "r²SCAN DFPT permittivity and Born charges with their ground state (18 atoms, 32 k-points, 32-point k-mesh for the density and further k-points of its own for the field's response): 76 s on 4 vCPUs (Intel Xeon Platinum 8488C).", "Together these used 9.1 vCPU-hours."]}}